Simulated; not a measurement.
{"material": "amorphous Si₇₄Zr₁₆B₁₀ oxide", "family": "silicate glasses and oxynitrides", "design": {"base": "Si", "second": "B", "second_percent": 10, "third": "Zr", "third_percent": 16, "fourth": null, "fourth_percent": 0, "nitrogen": 0}, "nominal_atomic_percent": {"B": 3.39, "O": 66.1, "Si": 25.08, "Zr": 5.42}, "method": "One cell of this glass, which learned potentials quenched from the melt and DFT then relaxed. One cell's values scatter about the glass's. Springs kept the hot anions from pairing. So fast a quench leaves more disorder than a real glass has, and the composition may really crystallise or unmix. VASP then calculated the cells in r²SCAN+rVV10 at one k-point, without spin. A learned potential proposes how the ions follow a strain or a field, and directions in which it slides are pinned. That can leave one cell's modulus a fifth too high. The moduli are Voigt's averages, an upper bound. Neighbours are counted within 1.32 times the cation's usual distance to its three nearest anions, and their means are over the cations. The mean bond length averages each kind of bond's median. The formation energy is from the elements' crystals and molecules, with no correction. The electrons' responses are plain r²SCAN's. The spectrum is of independent electrons on a finer mesh, with the empty bands raised by HSE06's shift. Tauc's line is fitted where α is 30,000 to 200,000 per cm, and no gap is given where it ends well below the cells' lowest transitions. The index is at 633 nm, from ε∞ in a finite field, with that spectrum's dispersion.", "check_against_measurements": {"summary": "Against measurements on dense films and bulk glasses of oxides and oxynitrides, this method's mean error, and its root-mean-square error in a change, were: density 1% low and 5% (45 cases); Young's modulus 18% low and 21% (29 cases); index 1% high and 3% (34 cases); dielectric constant κ 3% low and 37% (76 cases); Tauc gap 13% low and 23% (31 cases, and 1 with no value). Over amorphous materials of all sorts, they were 1% high and 2% for 50 bond lengths, and 1% high and 13% for 53 coordination numbers. No formation energy or thermal conductivity was compared.", "properties": {"density": {"bar": "met", "least_change_taken_as_resolved": "12%"}, "Young's modulus": {"bar": "missed, with an error in a change of 21% (23% among films), against a bar of 11% and 64% for predicting no change", "least_change_taken_as_resolved": "26%"}, "refractive index": {"bar": "missed, with an error in a change of 4.1% among films, against a bar of 3.5% and 19% for predicting no change", "least_change_taken_as_resolved": "7%"}, "dielectric constant κ": {"bar": "missed, with an error in a change of 37% (45% among films), against a bar of 15% and 90% for predicting no change", "least_change_taken_as_resolved": "45%"}, "Tauc gap": {"bar": "missed, with an error in a change of 23%, against a bar of 9% and 39% for predicting no change", "least_change_taken_as_resolved": "26%"}, "mean bond length": {"bar": "missed, with an error in a change of 2.7% among films, against a bar of 2% and 22% for predicting no change", "least_change_taken_as_resolved": "4%"}, "mean coordination number": {"bar": "missed, with an error in a change of 13% (15% among films), against a bar of 10% and 69% for predicting no change", "least_change_taken_as_resolved": "17%"}}}, "caution": "Some of these results are doubtful; see the notes after them.", "atoms_in_the_cell": {"B": 4, "O": 66, "Si": 25, "Zr": 5}, "density_g_per_cm3": 2.611, "youngs_modulus_gpa": 56.311, "mean_coordination": 4.0, "mean_bond_length_angstrom": 1.674, "formation_energy_ev_per_atom": -2.983, "static_dielectric_constant": 4.906, "refractive_index": 1.558, "tauc_gap_ev": 6.334, "bulk_modulus_gpa": 36.062, "shear_modulus_gpa": 22.711, "electronic_dielectric_constant": 2.391, "hse06_gap_between_levels_at_gamma_ev": 5.78, "failures": [], "structure_from_the_learned_potential": {"cubic_cell_side_angstrom": 11.286, "positions_angstrom": {"B": [[2.878, 1.866, 4.553], [9.033, 6.717, 1.035], [5.108, 0.802, 1.866], [2.698, 3.496, 2.693]], "O": [[8.379, 7.231, 2.13], [5.176, 6.683, 1.092], [3.099, 10.991, 6.656], [4.127, 0.096, 2.104], [2.078, 10.836, 4.27], [6.154, 4.214, 0.311], [10.923, 8.558, 1.65], [6.128, 1.511, 1.598], [2.598, 6.176, 7.823], [10.266, 7.307, 9.07], [7.448, 9.209, 0.628], [6.927, 1.241, 6.208], [9.871, 6.83, 5.179], [6.101, 7.742, 10.117], [1.841, 0.919, 0.455], [7.639, 8.008, 5.131], [8.424, 6.958, 11.052], [8.888, 4.134, 10.436], [3.921, 3.791, 2.196], [0.476, 0.151, 9.523], [2.109, 9.387, 1.669], [4.98, 1.397, 8.006], [7.553, 1.802, 10.091], [9.192, 0.108, 5.518], [1.637, 6.777, 1.473], [0.684, 7.646, 6.426], [7.965, 5.239, 5.697], [6.894, 3.731, 2.881], [0.86, 6.592, 4.008], [10.095, 1.86, 10.391], [1.097, 8.379, 10.726], [3.362, 6.316, 3.447], [2.468, 2.229, 3.248], [1.916, 1.733, 5.515], [3.658, 3.627, 7.887], [8.53, 2.392, 1.218], [10.345, 4.516, 6.623], [4.197, 1.583, 4.806], [2.802, 10.371, 10.126], [5.635, 9.831, 5.397], [7.698, 1.231, 3.574], [8.347, 7.155, 7.422], [8.915, 2.786, 5.118], [3.789, 5.19, 5.746], [1.48, 4.162, 6.706], [4.551, 5.572, 10.078], [9.613, 0.479, 8.073], [8.269, 8.984, 9.354], [11.026, 8.988, 4.262], [2.54, 1.506, 9.155], [8.389, 3.274, 7.538], [0.369, 11.024, 6.442], [6.239, 3.974, 8.842], [2.232, 8.651, 8.299], [0.021, 2.372, 8.023], [9.778, 9.331, 7.203], [1.696, 4.418, 2.734], [4.423, 2.853, 10.232], [3.144, 7.767, 5.845], [10.148, 5.983, 0.93], [0.19, 4.721, 9.06], [6.441, 8.916, 3.039], [11.229, 11.03, 2.536], [3.594, 7.931, 10.534], [5.36, 7.161, 4.686], [8.916, 9.732, 2.794]], "Si": [[4.844, 6.99, 10.82], [7.528, 8.279, 10.593], [9.233, 8.228, 8.266], [2.43, 8.825, 9.894], [11.27, 7.551, 4.966], [8.734, 2.59, 10.893], [7.786, 8.78, 2.163], [6.22, 8.55, 4.609], [1.918, 0.44, 10.22], [10.533, 9.629, 2.838], [8.89, 3.989, 6.2], [2.137, 7.573, 7.125], [0.184, 3.937, 7.645], [7.406, 2.292, 2.37], [1.844, 6.033, 2.881], [3.876, 6.626, 4.966], [10.079, 10.863, 6.779], [5.375, 4.183, 10.177], [3.85, 2.318, 8.812], [10.696, 1.256, 9.028], [8.422, 6.801, 5.85], [2.909, 4.775, 7.064], [1.125, 8.272, 1.062], [8.187, 1.328, 5.125], [1.789, 0.096, 5.757]], "Zr": [[6.967, 2.237, 8.282], [10.137, 5.649, 10.194], [1.924, 11.245, 2.273], [4.906, 0.277, 6.117], [5.509, 4.916, 1.999]]}}, "structure_relaxed_by_dft": {"cubic_cell_side_angstrom": 11.281, "positions_angstrom": {"B": [[2.882, 1.87, 4.551], [9.037, 6.719, 1.04], [5.107, 0.808, 1.872], [2.696, 3.484, 2.664]], "O": [[8.375, 7.235, 2.129], [5.167, 6.682, 1.088], [3.105, 10.999, 6.661], [4.136, 0.085, 2.107], [2.088, 10.831, 4.271], [6.158, 4.217, 0.324], [10.91, 8.566, 1.649], [6.12, 1.531, 1.605], [2.597, 6.168, 7.819], [10.288, 7.318, 9.067], [7.463, 9.215, 0.626], [6.936, 1.236, 6.205], [9.837, 6.825, 5.171], [6.101, 7.755, 10.112], [1.85, 0.926, 0.453], [7.603, 7.995, 5.16], [8.431, 6.962, 11.044], [8.879, 4.146, 10.445], [3.924, 3.783, 2.179], [0.474, 0.154, 9.519], [2.106, 9.398, 1.667], [4.988, 1.396, 8.008], [7.549, 1.798, 10.11], [9.203, 0.101, 5.501], [1.622, 6.78, 1.465], [0.673, 7.612, 6.413], [7.943, 5.225, 5.714], [6.898, 3.74, 2.896], [0.818, 6.552, 3.993], [10.094, 1.872, 10.384], [1.085, 8.381, 10.721], [3.323, 6.299, 3.444], [2.469, 2.22, 3.24], [1.912, 1.731, 5.507], [3.664, 3.622, 7.878], [8.539, 2.398, 1.231], [10.337, 4.529, 6.63], [4.205, 1.6, 4.81], [2.799, 10.365, 10.111], [5.618, 9.824, 5.39], [7.692, 1.232, 3.575], [8.353, 7.137, 7.439], [8.925, 2.777, 5.129], [3.795, 5.183, 5.736], [1.484, 4.16, 6.697], [4.569, 5.574, 10.059], [9.605, 0.479, 8.065], [8.272, 8.99, 9.343], [11.027, 8.975, 4.262], [2.545, 1.509, 9.152], [8.401, 3.259, 7.554], [0.376, 11.01, 6.447], [6.256, 3.958, 8.843], [2.202, 8.64, 8.291], [0.02, 2.372, 8.011], [9.774, 9.323, 7.189], [1.685, 4.4, 2.689], [4.425, 2.86, 10.232], [3.134, 7.756, 5.838], [10.156, 5.981, 0.939], [0.203, 4.72, 9.06], [6.437, 8.913, 3.035], [11.225, 11.037, 2.55], [3.584, 7.921, 10.511], [5.341, 7.152, 4.647], [8.909, 9.737, 2.811]], "Si": [[4.841, 6.991, 10.809], [7.533, 8.282, 10.586], [9.242, 8.227, 8.262], [2.417, 8.819, 9.883], [11.244, 7.527, 4.955], [8.733, 2.597, 10.899], [7.785, 8.786, 2.165], [6.201, 8.544, 4.601], [1.92, 0.441, 10.21], [10.527, 9.631, 2.846], [8.886, 3.984, 6.21], [2.124, 7.559, 7.118], [0.188, 3.938, 7.639], [7.406, 2.3, 2.376], [1.812, 6.013, 2.864], [3.862, 6.617, 4.951], [10.079, 10.856, 6.77], [5.39, 4.182, 10.176], [3.858, 2.319, 8.81], [10.689, 1.261, 9.02], [8.4, 6.788, 5.863], [2.916, 4.769, 7.057], [1.119, 8.281, 1.064], [8.193, 1.322, 5.123], [1.793, 0.097, 5.76]], "Zr": [[6.981, 2.212, 8.288], [10.148, 5.653, 10.19], [1.919, 11.262, 2.277], [4.912, 0.283, 6.122], [5.51, 4.924, 2.016]]}}, "notes_on_the_results": {"known_limit": "Over the 6 cells of amorphous Si₇₄Zr₁₆B₁₀ oxide, 2 of the 20 B atoms have only two neighbours. The learned potential's fast quench often leaves such atoms, so boron's coordination here, and the properties that depend on it, needn't be a real glass's."}, "run_times": ["melt and quench on the learned potential PET-MAD-S 1.6, 6 runs (98 to 100 atoms): 3,098 to 3,326 s each on 4 vCPUs (Intel Xeon).", "r²SCAN+rVV10 relaxation in VASP, 6 runs (98 to 100 atoms): 312 to 757 s each on 16 vCPUs (AMD EPYC).", "r²SCAN response to a field in VASP, 4 runs (98 to 100 atoms): 918 to 2,392 s each on 16 vCPUs (AMD EPYC, Intel Xeon).", "r²SCAN+rVV10 force constants in VASP, 4 runs (98 to 100 atoms): 479 to 672 s each on 16 vCPUs (AMD EPYC, Intel Xeon).", "r²SCAN+rVV10 elastic constants in VASP, 6 runs (98 to 100 atoms): 685 to 1,721 s each on 16 vCPUs (AMD EPYC, Intel Xeon).", "HSE06 levels in VASP, 4 runs (98 to 100 atoms): 134 to 188 s each on 16 vCPUs (AMD EPYC, Intel Xeon).", "r²SCAN optical spectrum in VASP, 4 runs (98 to 100 atoms): 443 to 1,215 s each on 16 vCPUs (AMD EPYC, Intel Xeon).", "r²SCAN response to a field in VASP (again, by damped steps, as the Born charges had missed their sum rule) (100 atoms): 1,841 s on 16 vCPUs (Intel Xeon)."]}